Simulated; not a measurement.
{"formula": "Sr3BrCl5", "space_group": "C2/m", "property": "electric field gradients and quadrupole couplings", "method": {"name": "r²SCAN+rVV10", "program": "dft", "known_error": "In our tests on 74 crystals, 83 quadrupole couplings of various elements lay typically 10% from the measured ones, and within 25% four times in five, though small ones can be far off."}, "notes": ["The gradients are for atoms at rest. Vzz is the tensor's principal value of largest size. A coupling is the size of eQVzz/h, for the isotope's tabulated quadrupole moment Q (Stone, IAEA, INDC(NDS)-0833, 2021). A site's number counts its element's sites in the structure's order.", "The remaining notes are on the crystal's structure and ground state.", "The gap of a halide in r²SCAN+rVV10 is typically 25 to 35% too narrow, by our tests."], "caution": "Some of these results are doubtful; see the notes after them.", "values": {"sites": {"Sr1": {"Vzz_1e21_V_per_m2": 2.71, "asymmetry": 0.38, "isotope": "87Sr", "quadrupole_coupling_size_MHz": 20.0, "highest_NQR_line_MHz": 3.29}, "Sr2": {"Vzz_1e21_V_per_m2": 2.52, "asymmetry": 0.97, "isotope": "87Sr", "quadrupole_coupling_size_MHz": 18.6, "highest_NQR_line_MHz": 2.85}, "Sr3": {"Vzz_1e21_V_per_m2": 2.73, "asymmetry": 0.93, "isotope": "87Sr", "quadrupole_coupling_size_MHz": 20.2, "highest_NQR_line_MHz": 3.11}, "Sr4": {"Vzz_1e21_V_per_m2": 2.73, "asymmetry": 0.13, "isotope": "87Sr", "quadrupole_coupling_size_MHz": 20.1, "highest_NQR_line_MHz": 3.35}, "Br": {"Vzz_1e21_V_per_m2": -6.37, "asymmetry": 0.4, "isotope": "79Br", "quadrupole_coupling_size_MHz": 47.5, "highest_NQR_line_MHz": 24.4}, "Cl1": {"Vzz_1e21_V_per_m2": -2.94, "asymmetry": 0.16, "Vzz_axis": "at 90° to its shortest bond (to Sr)", "isotope": "35Cl", "quadrupole_coupling_size_MHz": 5.8, "highest_NQR_line_MHz": 2.91}, "Cl2": {"Vzz_1e21_V_per_m2": -3.39, "asymmetry": 0.34, "Vzz_axis": "along b", "isotope": "35Cl", "quadrupole_coupling_size_MHz": 6.69, "highest_NQR_line_MHz": 3.41}, "Cl3": {"Vzz_1e21_V_per_m2": -3.38, "asymmetry": 0.68, "Vzz_axis": "along b", "isotope": "35Cl", "quadrupole_coupling_size_MHz": 6.68, "highest_NQR_line_MHz": 3.59}, "Cl4": {"Vzz_1e21_V_per_m2": -3.39, "asymmetry": 0.22, "Vzz_axis": "at 86° to its shortest bond (to Sr)", "isotope": "35Cl", "quadrupole_coupling_size_MHz": 6.7, "highest_NQR_line_MHz": 3.38}}}, "structure": {"cell": {"a": 13.197, "b": 9.38, "c": 10.581, "beta": 111.96}, "sites": [["Sr", "2a", 0, 0, 0], ["Sr", "2c", 0, 0, 0.5], ["Sr", "4i", 0.3311, 0, 0.8304], ["Sr", "4i", 0.3467, 0, 0.3222], ["Br", "4i", 0.1133, 0, 0.3044], ["Cl", "4g", 0, 0.3075, 0], ["Cl", "4i", 0.2294, 0, 0.03], ["Cl", "4i", 0.4226, 0, 0.6197], ["Cl", "8j", 0.1601, 0.195, 0.6754]], "relaxed_in": "r²SCAN+rVV10", "starting_structure": "a calculated one from the Alexandria database"}, "ground_state": {"method": "r²SCAN+rVV10", "program": "dft", "energy_above_hull_meV_per_atom": 93, "magnetic_order": "none"}, "notes_on_the_results": {"notes": ["By Löwdin's projections, Cl2's p orbital along the axis of Vzz holds 1.88 electrons, and the two across it 1.82 each on average; Cl3's p orbital along the axis of Vzz holds 1.88 electrons, and the two across it 1.82 each on average; Cl4's p orbital along the axis of Vzz holds 1.88 electrons, and the two across it 1.82 each on average. These counts move charge from anions to cations, so they compare only between sites with like neighbours, and to about 0.03 electron. In our tests an imbalance of under 0.2 electron followed the gradient poorly.", "Where the asymmetry is near 1, Vzz's sign and axis say little."]}, "run_times": {"this_property": ["r²SCAN+rVV10 single point with electric field gradients (18 atoms, 75 k-points): 21 s on 16 vCPUs (Intel Xeon).", "r²SCAN+rVV10 single point (18 atoms, 75 k-points): 22 s on 16 vCPUs (Intel Xeon).", "Together these used 11 vCPU-minutes."]}}